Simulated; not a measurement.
{"formula": "K2PdICl3", "space_group": "Amm2", "property": "effective masses", "method": {"name": "r²SCAN+rVV10 without spin–orbit coupling or phonons, as the bare bands' conductivity masses, averaged over each edge's carriers at 300 K", "program": "The DFT code and BoltzTraP2 26.3.1"}, "notes": ["A carrier's mass is the harmonic mean over directions.", "The distance to the next band is the least at one k-point, among the states within 0.1 eV of the edge.", "Spin–orbit coupling on its heavy atoms can change the masses markedly.", "Values are capped at 50 mₑ. A heavier mass is only rough, and the interpolation's noise can make it far too light.", "Coordinates of k are in the reciprocal axes of the conventional cell."], "caution": "Some of these results are doubtful; see the notes after them.", "structure": {"cell": {"a": 4.161, "b": 10.949, "c": 9.302}, "sites": [["K", "4d", 0, 0.2237, 0], ["Pd", "2b", 0.5, 0, 0.2574], ["I", "2b", 0.5, 0, 0.5356], ["Cl", "2b", 0.5, 0, 0.0016], ["Cl", "4e", 0.5, 0.2115, 0.2557]], "relaxed_in": "r²SCAN+rVV10", "starting_structure": "a calculated one, made by putting other elements into a structure from the Materials Project or the Crystallography Open Database and relaxing it with the learned potential PET-OMat"}, "values": {"electron_mass_mₑ": 0.72, "electron_masses_by_direction_mₑ": {"along c": 0.39, "along b": 0.68, "along a": 6.3}, "electron_density_of_states_mass_mₑ": 1.1, "effective_density_of_conduction_states_at_300_K_per_cm3": 3e+19, "conduction_bottom_at": "zone-boundary point k = (0, 1, 0)", "distance_to_the_next_conduction_band_eV": 4.11, "hole_mass_mₑ": 1.5, "hole_masses_by_direction_mₑ": {"along a": 0.51, "along c": 39, "along b": "over 50"}, "hole_density_of_states_mass_mₑ": 6.3, "effective_density_of_valence_states_at_300_K_per_cm3": 4e+20, "valence_top_at": "Γ", "distance_to_the_next_valence_band_eV": 0.66}, "ground_state": {"method": "r²SCAN+rVV10", "program": "dft", "energy_above_hull_meV_per_atom": 35, "magnetic_order": "none"}, "notes_on_the_results": {"notes": ["The valence band comes within 0.02 eV of its top at the zone-boundary point k = (0, 1, 0) too.", "Holes, whose edge lies at Γ: 0.51 mₑ along a, 39.3 along c and 670 along b, with a harmonic mean of 1.51. Their band comes within 0.02 eV of that edge at the zone-boundary point k = (0, 1, 0), where the gap counts as direct. Their density-of-states mass, with all bands and valleys, is 6.34 mₑ. At the edge's own wavevector, the next band lies 0.75 eV lower. Among the states within 0.1 eV of the edge, that vertical distance falls to about 0.66 eV.", "The gap of these bands, 0.89 eV, is well under HSE06's with spin–orbit coupling, 1.71, so their edges may be other states than the real ones, or have other shapes.", "The remaining notes are on the crystal's structure and ground state.", "In our tests on compounds of Rh, Ir, Pd, Pt or Au with oxygen or a halogen, so narrow a gap in r²SCAN+rVV10 was typically 45 to 65% narrower than HSE06's, which may itself be too wide."], "on_the_method": {"known_error": "These bands' gap is far from HSE06's, which our tests don't cover, and a light band's mass can then be off by a factor of two or more."}}, "run_times": {"this_property": ["r²SCAN+rVV10 single point with band energies, 2 runs (7 atoms, 120 k-points): 14 s (bands at 1 k-point) and 19 s (bands at 52 k-points) on 4 vCPUs (Intel Xeon).", "r²SCAN+rVV10 single point with band energies, 5 runs (7 atoms, 120 k-points): from 6 s (bands at 119 k-points) to 18 s (bands at 320 k-points) on 16 vCPUs (Intel Xeon), summing to 61 s.", "BoltzTraP2, band interpolation and Boltzmann transport (7 atoms, 2 bands, 564 irreducible k-points): 11 s on 4 vCPUs (AMD EPYC).", "Together these used 19 vCPU-minutes."]}}